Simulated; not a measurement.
{"material": "amorphous Hf₀.₈Ca₀.₂O₁.₈ on GaN", "family": "amorphous insulators on GaN and silicon carbide", "design": {"channel": "GaN", "host": "Hf", "guest": "Ca", "share": 0.2, "nitrogen": 0}, "what": "one periodic stack of amorphous Hf₀.₈Ca₀.₂O₁.₈ and GaN(0001), with two interfaces", "formula": "Ca8Ga120Hf32H18N120O81", "method": "Quenched from the melt with the learned potential PET-MAD, and partly relaxed in r²SCAN with the channel's inner planes held. The barriers use this stack's line-up, HSE06 edges for the channel, and dielectric-dependent PBE0 edges for the vibrating glass. The channel is two mirrored halves, whose backs are capped with hydrogen and face each other across a gap.", "check_against_measurements": {"summary": "Barriers for holes were compared with 18 photoemission values from three groups, mostly of simple oxides on GaN. A change of insulator within one group's values was 0.63 eV off, against 1.03 eV for predicting no change, but among the metal oxides alone it was hardly better than predicting no change. Barriers for electrons failed the same check (1.6 eV off, no better than no change), and oxynitrides, the interface's own dipole and the other properties are unchecked.", "properties": {"barrier for holes": {"bar": "missed, with an error in a change of 0.63 eV, where 0.5 was allowed and predicting no change gives 1.03", "least_change_taken_as_resolved": "0.65 eV"}}, "failed": {"barrier for electrons": "an error in a change of 1.63 eV, against a bar of 0.50 and 1.60 for predicting no change"}}, "caveats": ["The hybrid's gaps of these glasses can miss those of real films by about 2 eV either way. Silica's is 9.9 eV against a measured 8.9 (Afanas'ev and Stesmans, 2000), and MgO's barriers on GaN are 2.3 eV for holes and 0.1 for electrons, against a measured 1.2 and 2.8 (Supardan and colleagues, 2019)."], "caution": "Some of these results are doubtful; see the notes after them.", "against_photoemission": "This very pair wasn't compared. In the check's HfO₂ on GaN, the barrier for holes is 0.31 eV above the median of 2 series of measurements (whose values span 1.3 eV). This design may miss by another amount.", "quench_ps": 13.8, "barriers_ev": {"electrons": 2.336, "holes": 0.746}, "r2scan_gap_at_one_k_point_ev": 2.122, "largest_force_left_ev_angstrom": 0.12, "structure_from_learned_potential": {"lattice_angstrom": [[9.567, 5.524, 0.0], [-9.567, 5.524, 0.0], [0.0, 0.0, 47.195]], "sites_fractional": [["Ga", 0.0031, 0.5116, 0.5953], ["Ga", 0.1692, 0.843, 0.5953], ["Ga", 0.0019, 0.0042, 0.5914], ["Ga", 0.1674, 0.3418, 0.5954], ["Ga", 0.3354, 0.6734, 0.5961], ["Ga", 0.3374, 0.1768, 0.5931], ["Ga", 0.5062, 0.5054, 0.5971], ["Ga", 0.6718, 0.8387, 0.5926], ["Ga", 0.5059, 0.0112, 0.5962], ["Ga", 0.6672, 0.3375, 0.5948], ["Ga", 0.8362, 0.6746, 0.5955], ["Ga", 0.8364, 0.1716, 0.5922], ["N", 0.1711, 0.676, 0.5816], ["N", 0.338, 0.0076, 0.5819], ["N", 0.169, 0.1753, 0.5806], ["N", 0.3399, 0.5076, 0.5826], ["N", 0.5035, 0.8414, 0.5819], ["N", 0.504, 0.3412, 0.5807], ["N", 0.6688, 0.6704, 0.5812], ["N", 0.8354, 0.0041, 0.5793], ["N", 0.6688, 0.1729, 0.5805], ["N", 0.8338, 0.5057, 0.5821], ["N", 0.0017, 0.8366, 0.58], ["N", 0.0012, 0.3431, 0.5808], ["Ga", 0.1675, 0.6679, 0.54], ["Ga", 0.3341, 0.0005, 0.5399], ["Ga", 0.1674, 0.1686, 0.5392], ["Ga", 0.335, 0.5013, 0.5406], ["Ga", 0.4999, 0.8344, 0.5401], ["Ga", 0.501, 0.3351, 0.5395], ["Ga", 0.6667, 0.6662, 0.5398], ["Ga", 0.8332, 0.0002, 0.5384], ["Ga", 0.6662, 0.1671, 0.5394], ["Ga", 0.8335, 0.5006, 0.5401], ["Ga", 0.0, 0.8328, 0.5391], ["Ga", 0.0006, 0.3352, 0.5395], ["N", 0.0, 0.5, 0.5259], ["N", 0.1667, 0.8333, 0.5259], ["N", 0.0, 0.0, 0.5259], ["N", 0.1667, 0.3333, 0.5259], ["N", 0.3333, 0.6667, 0.5259], ["N", 0.3333, 0.1667, 0.5259], ["N", 0.5, 0.5, 0.5259], ["N", 0.6667, 0.8333, 0.5259], ["N", 0.5, 0.0, 0.5259], ["N", 0.6667, 0.3333, 0.5259], ["N", 0.8333, 0.6667, 0.5259], ["N", 0.8333, 0.1667, 0.5259], ["Ga", 0.0, 0.5, 0.4844], ["Ga", 0.1667, 0.8333, 0.4844], ["Ga", 0.0, 0.0, 0.4844], ["Ga", 0.1667, 0.3333, 0.4844], ["Ga", 0.3333, 0.6667, 0.4844], ["Ga", 0.3333, 0.1667, 0.4844], ["Ga", 0.5, 0.5, 0.4844], ["Ga", 0.6667, 0.8333, 0.4844], ["Ga", 0.5, 0.0, 0.4844], ["Ga", 0.6667, 0.3333, 0.4844], ["Ga", 0.8333, 0.6667, 0.4844], ["Ga", 0.8333, 0.1667, 0.4844], ["N", 0.1667, 0.6667, 0.4709], ["N", 0.3333, 1.0, 0.4709], ["N", 0.1667, 0.1667, 0.4709], ["N", 0.3333, 0.5, 0.4709], ["N", 0.5, 0.8333, 0.4709], ["N", 0.5, 0.3333, 0.4709], ["N", 0.6667, 0.6667, 0.4709], ["N", 0.8333, 1.0, 0.4709], ["N", 0.6667, 0.1667, 0.4709], ["N", 0.8333, 0.5, 0.4709], ["N", 0.0, 0.8333, 0.4709], ["N", 1.0, 0.3333, 0.4709], ["Ga", 0.1667, 0.6667, 0.4294], ["Ga", 0.3333, 1.0, 0.4294], ["Ga", 0.1667, 0.1667, 0.4294], ["Ga", 0.3333, 0.5, 0.4294], ["Ga", 0.5, 0.8333, 0.4294], ["Ga", 0.5, 0.3333, 0.4294], ["Ga", 0.6667, 0.6667, 0.4294], ["Ga", 0.8333, 1.0, 0.4294], ["Ga", 0.6667, 0.1667, 0.4294], ["Ga", 0.8333, 0.5, 0.4294], ["Ga", 0.0, 0.8333, 0.4294], ["Ga", 1.0, 0.3333, 0.4294], ["N", 0.0, 0.5, 0.4158], ["N", 0.1667, 0.8333, 0.4158], ["N", 0.0, 0.0, 0.4158], ["N", 0.1667, 0.3333, 0.4158], ["N", 0.3333, 0.6667, 0.4158], ["N", 0.3333, 0.1667, 0.4158], ["N", 0.5, 0.5, 0.4158], ["N", 0.6667, 0.8333, 0.4158], ["N", 0.5, 0.0, 0.4158], ["N", 0.6667, 0.3333, 0.4158], ["N", 0.8333, 0.6667, 0.4158], ["N", 0.8333, 0.1667, 0.4158], ["Ga", 0.0, 0.5, 0.3744], ["Ga", 0.1667, 0.8333, 0.3744], ["Ga", 0.0, 0.0, 0.3744], ["Ga", 0.1667, 0.3333, 0.3744], ["Ga", 0.3333, 0.6667, 0.3744], ["Ga", 0.3333, 0.1667, 0.3744], ["Ga", 0.5, 0.5, 0.3744], ["Ga", 0.6667, 0.8333, 0.3744], ["Ga", 0.5, 0.0, 0.3744], ["Ga", 0.6667, 0.3333, 0.3744], ["Ga", 0.8333, 0.6667, 0.3744], ["Ga", 0.8333, 0.1667, 0.3744], ["N", 0.1667, 0.6667, 0.3608], ["N", 0.3333, 1.0, 0.3608], ["N", 0.1667, 0.1667, 0.3608], ["N", 0.3333, 0.5, 0.3608], ["N", 0.5, 0.8333, 0.3608], ["N", 0.5, 0.3333, 0.3608], ["N", 0.6667, 0.6667, 0.3608], ["N", 0.8333, 1.0, 0.3608], ["N", 0.6667, 0.1667, 0.3608], ["N", 0.8333, 0.5, 0.3608], ["N", 0.0, 0.8333, 0.3608], ["N", 1.0, 0.3333, 0.3608], ["H", 0.3333, 1.0, 0.3392], ["H", 0.1667, 0.1667, 0.3392], ["H", 0.3333, 0.5, 0.3392], ["H", 0.5, 0.8333, 0.3392], ["H", 0.6667, 0.6667, 0.3392], ["H", 0.6667, 0.1667, 0.3392], ["H", 0.8333, 0.5, 0.3392], ["H", 0.0, 0.8333, 0.3392], ["H", 1.0, 0.3333, 0.3392], ["Ga", 0.002, 0.4971, 0.0015], ["Ga", 0.168, 0.8353, 0.9997], ["Ga", 0.9972, 0.9968, 0.9982], ["Ga", 0.1628, 0.3263, 0.0003], ["Ga", 0.3314, 0.6621, 0.0019], ["Ga", 0.3345, 0.1689, 0.9974], ["Ga", 0.5003, 0.4998, 0.9974], ["Ga", 0.6697, 0.8289, 0.0018], ["Ga", 0.4986, 0.9963, 0.0], ["Ga", 0.6655, 0.3313, 0.0074], ["Ga", 0.8351, 0.6647, 0.9995], ["Ga", 0.832, 0.1649, 0.0016], ["N", 0.1676, 0.6685, 0.0141], ["N", 0.3346, 0.0024, 0.0125], ["N", 0.1662, 0.1617, 0.0126], ["N", 0.3318, 0.4944, 0.0132], ["N", 0.5004, 0.8306, 0.0137], ["N", 0.499, 0.3333, 0.0133], ["N", 0.6672, 0.6601, 0.0135], ["N", 0.8331, 0.9977, 0.0143], ["N", 0.6627, 0.1627, 0.0142], ["N", 0.8343, 0.4976, 0.0139], ["N", 0.0003, 0.8331, 0.0131], ["N", 0.0, 0.3315, 0.0148], ["Ga", 0.1673, 0.6678, 0.0553], ["Ga", 0.3333, 0.0007, 0.0543], ["Ga", 0.1663, 0.1654, 0.0543], ["Ga", 0.3333, 0.4988, 0.0548], ["Ga", 0.5002, 0.8331, 0.0552], ["Ga", 0.4975, 0.3333, 0.0553], ["Ga", 0.6665, 0.665, 0.0548], ["Ga", 0.8341, 0.9994, 0.0552], ["Ga", 0.6661, 0.1645, 0.0561], ["Ga", 0.8351, 0.5017, 0.0559], ["Ga", 0.0004, 0.8342, 0.0545], ["Ga", 0.0007, 0.3333, 0.0556], ["N", 0.0, 0.5, 0.0686], ["N", 0.1667, 0.8333, 0.0686], ["N", 0.0, 0.0, 0.0686], ["N", 0.1667, 0.3333, 0.0686], ["N", 0.3333, 0.6667, 0.0686], ["N", 0.3333, 0.1667, 0.0686], ["N", 0.5, 0.5, 0.0686], ["N", 0.6667, 0.8333, 0.0686], ["N", 0.5, 0.0, 0.0686], ["N", 0.6667, 0.3333, 0.0686], ["N", 0.8333, 0.6667, 0.0686], ["N", 0.8333, 0.1667, 0.0686], ["Ga", 0.0, 0.5, 0.1101], ["Ga", 0.1667, 0.8333, 0.1101], ["Ga", 0.0, 0.0, 0.1101], ["Ga", 0.1667, 0.3333, 0.1101], ["Ga", 0.3333, 0.6667, 0.1101], ["Ga", 0.3333, 0.1667, 0.1101], ["Ga", 0.5, 0.5, 0.1101], ["Ga", 0.6667, 0.8333, 0.1101], ["Ga", 0.5, 0.0, 0.1101], ["Ga", 0.6667, 0.3333, 0.1101], ["Ga", 0.8333, 0.6667, 0.1101], ["Ga", 0.8333, 0.1667, 0.1101], ["N", 0.1667, 0.6667, 0.1236], ["N", 0.3333, 1.0, 0.1236], ["N", 0.1667, 0.1667, 0.1236], ["N", 0.3333, 0.5, 0.1236], ["N", 0.5, 0.8333, 0.1236], ["N", 0.5, 0.3333, 0.1236], ["N", 0.6667, 0.6667, 0.1236], ["N", 0.8333, 1.0, 0.1236], ["N", 0.6667, 0.1667, 0.1236], ["N", 0.8333, 0.5, 0.1236], ["N", 0.0, 0.8333, 0.1236], ["N", 1.0, 0.3333, 0.1236], ["Ga", 0.1667, 0.6667, 0.1651], ["Ga", 0.3333, 1.0, 0.1651], ["Ga", 0.1667, 0.1667, 0.1651], ["Ga", 0.3333, 0.5, 0.1651], ["Ga", 0.5, 0.8333, 0.1651], ["Ga", 0.5, 0.3333, 0.1651], ["Ga", 0.6667, 0.6667, 0.1651], ["Ga", 0.8333, 1.0, 0.1651], ["Ga", 0.6667, 0.1667, 0.1651], ["Ga", 0.8333, 0.5, 0.1651], ["Ga", 0.0, 0.8333, 0.1651], ["Ga", 1.0, 0.3333, 0.1651], ["N", 0.0, 0.5, 0.1787], ["N", 0.1667, 0.8333, 0.1787], ["N", 0.0, 0.0, 0.1787], ["N", 0.1667, 0.3333, 0.1787], ["N", 0.3333, 0.6667, 0.1787], ["N", 0.3333, 0.1667, 0.1787], ["N", 0.5, 0.5, 0.1787], ["N", 0.6667, 0.8333, 0.1787], ["N", 0.5, 0.0, 0.1787], ["N", 0.6667, 0.3333, 0.1787], ["N", 0.8333, 0.6667, 0.1787], ["N", 0.8333, 0.1667, 0.1787], ["Ga", 0.0, 0.5, 0.2201], ["Ga", 0.1667, 0.8333, 0.2201], ["Ga", 0.0, 0.0, 0.2201], ["Ga", 0.1667, 0.3333, 0.2201], ["Ga", 0.3333, 0.6667, 0.2201], ["Ga", 0.3333, 0.1667, 0.2201], ["Ga", 0.5, 0.5, 0.2201], ["Ga", 0.6667, 0.8333, 0.2201], ["Ga", 0.5, 0.0, 0.2201], ["Ga", 0.6667, 0.3333, 0.2201], ["Ga", 0.8333, 0.6667, 0.2201], ["Ga", 0.8333, 0.1667, 0.2201], ["N", 0.1667, 0.6667, 0.2337], ["N", 0.3333, 1.0, 0.2337], ["N", 0.1667, 0.1667, 0.2337], ["N", 0.3333, 0.5, 0.2337], ["N", 0.5, 0.8333, 0.2337], ["N", 0.5, 0.3333, 0.2337], ["N", 0.6667, 0.6667, 0.2337], ["N", 0.8333, 1.0, 0.2337], ["N", 0.6667, 0.1667, 0.2337], ["N", 0.8333, 0.5, 0.2337], ["N", 0.0, 0.8333, 0.2337], ["N", 1.0, 0.3333, 0.2337], ["H", 0.3333, 1.0, 0.2553], ["H", 0.1667, 0.1667, 0.2553], ["H", 0.3333, 0.5, 0.2553], ["H", 0.5, 0.8333, 0.2553], ["H", 0.6667, 0.6667, 0.2553], ["H", 0.6667, 0.1667, 0.2553], ["H", 0.8333, 0.5, 0.2553], ["H", 0.0, 0.8333, 0.2553], ["H", 1.0, 0.3333, 0.2553], ["Hf", 0.8904, 0.3083, 0.7588], ["Hf", 0.7139, 0.4653, 0.7167], ["Hf", 0.9454, 0.72, 0.8632], ["O", 0.353, 0.1892, 0.9586], ["O", 0.1058, 0.4731, 0.8526], ["Hf", 0.0101, 0.7088, 0.661], ["Hf", 0.099, 0.6225, 0.8186], ["O", 0.4054, 0.1793, 0.7861], ["Hf", 0.6925, 0.67, 0.6649], ["O", 0.0078, 0.9215, 0.8537], ["O", 0.919, 0.3052, 0.6755], ["O", 0.5504, 0.323, 0.742], ["O", 0.7763, 0.6165, 0.7479], ["O", 0.0887, 0.62, 0.688], ["Hf", 0.1496, 0.1004, 0.8692], ["O", 0.8617, 0.6638, 0.9612], ["O", 0.6898, 0.0229, 0.6786], ["O", 0.0174, 0.5559, 0.6345], ["O", 0.3611, 0.4418, 0.7356], ["O", 0.8742, 0.4439, 0.7297], ["O", 0.1631, 0.6398, 0.9156], ["Hf", 0.663, 0.6868, 0.7712], ["O", 0.1151, 0.9505, 0.7898], ["O", 0.7585, 0.7069, 0.8578], ["O", 0.8248, 0.1488, 0.6306], ["O", 0.7102, 0.1332, 0.7435], ["O", 0.5258, 0.0845, 0.8945], ["O", 0.7307, 0.3024, 0.7843], ["O", 0.2903, 0.1465, 0.9007], ["O", 0.6385, 0.292, 0.6871], ["O", 0.5035, 0.0203, 0.7966], ["Hf", 0.4028, 0.6138, 0.7152], ["Hf", 0.7205, 0.2047, 0.6604], ["O", 0.5671, 0.4895, 0.6897], ["Hf", 0.969, 0.7639, 0.7692], ["O", 0.8203, 0.7214, 0.8014], ["Hf", 0.9466, 0.1436, 0.9386], ["Hf", 0.0255, 0.0729, 0.7757], ["O", 0.9112, 0.0392, 0.8104], ["Hf", 0.1537, 0.3755, 0.8147], ["O", 0.2072, 0.2689, 0.7888], ["Hf", 0.7761, 0.8526, 0.8295], ["O", 0.3397, 0.1972, 0.6324], ["O", 0.1511, 0.3679, 0.6326], ["O", 0.6668, 0.9289, 0.8511], ["Ca", 0.7547, 0.9632, 0.7253], ["O", 0.9698, 0.3277, 0.8012], ["Ca", 0.8124, 0.7989, 0.9317], ["O", 0.1385, 0.3107, 0.961], ["O", 0.0273, 0.5179, 0.9629], ["O", 0.2015, 0.1354, 0.742], ["Ca", 0.7063, 0.4621, 0.8119], ["O", 0.0605, 0.1272, 0.6794], ["O", 0.1041, 0.8057, 0.7367], ["Ca", 0.7285, 0.1664, 0.8219], ["Ca", 0.4187, 0.7836, 0.7809], ["Ca", 0.2811, 0.6788, 0.8758], ["O", 0.8801, 0.8883, 0.7569], ["Hf", 0.879, 0.0359, 0.659], ["O", 0.2587, 0.5762, 0.8076], ["Hf", 0.0276, 0.675, 0.9397], ["O", 0.3484, 0.7031, 0.6351], ["O", 0.3055, 0.7, 0.7346], ["O", 0.3376, 0.6546, 0.9618], ["O", 0.148, 0.7516, 0.8542], ["O", 0.001, 0.0111, 0.6305], ["Ca", 0.1381, 0.2865, 0.7173], ["Hf", 0.5073, 0.8182, 0.9443], ["Hf", 0.0157, 0.2997, 0.8773], ["O", 0.3354, 0.1598, 0.6857], ["O", 0.0106, 0.608, 0.7783], ["Hf", 0.3087, 0.0056, 0.8087], ["O", 0.9074, 0.5651, 0.836], ["Hf", 0.3893, 0.3285, 0.7643], ["O", 0.8318, 0.621, 0.6859], ["O", 0.6773, 0.8353, 0.6331], ["O", 0.0297, 0.1358, 0.8974], ["Hf", 0.6589, 0.0088, 0.8869], ["O", 0.1162, 0.8967, 0.6845], ["O", 0.4896, 0.4825, 0.9591], ["O", 0.8259, 0.1721, 0.9638], ["O", 0.9536, 0.1618, 0.7486], ["O", 0.2473, 0.8068, 0.8023], ["O", 0.6552, 0.8008, 0.963], ["O", 0.2385, 0.4858, 0.6903], ["O", 0.485, 0.8199, 0.9031], ["Hf", 0.0955, 0.6083, 0.7313], ["O", 0.1525, 0.8715, 0.6337], ["Hf", 0.5569, 0.1522, 0.7613], ["O", 0.972, 0.9979, 0.9592], ["Hf", 0.5242, 0.8473, 0.6524], ["O", 0.1501, 0.2624, 0.8502], ["O", 0.6483, 0.3122, 0.6341], ["Hf", 0.1753, 0.4881, 0.9378], ["O", 0.0904, 0.4367, 0.7453], ["O", 0.6204, 0.2817, 0.8433], ["O", 0.9981, 0.3402, 0.9174], ["O", 0.951, 0.7262, 0.9059], ["O", 0.8119, 0.8635, 0.6821], ["Ca", 0.3449, 0.0184, 0.9327], ["Hf", 0.4915, 0.2198, 0.8742], ["O", 0.5354, 0.3737, 0.9019], ["Hf", 0.0995, 0.4612, 0.6609], ["O", 0.5297, 0.7184, 0.682], ["Hf", 0.5026, 0.3243, 0.6614], ["O", 0.3172, 0.1002, 0.8468], ["O", 0.1696, 0.8411, 0.9598], ["O", 0.5712, 0.7467, 0.7424], ["O", 0.293, 0.4477, 0.9117], ["O", 0.5309, 0.0224, 0.6363], ["O", 0.531, 0.4944, 0.7865], ["O", 0.8441, 0.6919, 0.6349], ["O", 0.49, 0.9717, 0.9607], ["O", 0.7622, 0.9858, 0.9188], ["Hf", 0.2401, 0.0066, 0.7194], ["O", 0.8184, 0.1934, 0.8691], ["Hf", 0.173, 0.0539, 0.6562], ["Hf", 0.3896, 0.3467, 0.9289], ["O", 0.5431, 0.5035, 0.6362], ["O", 0.401, 0.0123, 0.7362], ["O", 0.6202, 0.7892, 0.8012]]}, "structure_after_r2scan": {"lattice_angstrom": [[9.567, 5.524, 0.0], [-9.567, 5.524, 0.0], [0.0, 0.0, 47.195]], "sites_fractional": [["Ga", 0.9985, 0.5038, 0.5953], ["Ga", 0.1644, 0.8363, 0.5952], ["Ga", 0.9976, 1.0, 0.5921], ["Ga", 0.164, 0.3361, 0.5949], ["Ga", 0.3314, 0.6685, 0.596], ["Ga", 0.3327, 0.171, 0.5935], ["Ga", 0.5028, 0.5001, 0.5974], ["Ga", 0.6668, 0.8327, 0.5928], ["Ga", 0.5022, 0.0047, 0.5962], ["Ga", 0.6624, 0.3315, 0.595], ["Ga", 0.8327, 0.6697, 0.5956], ["Ga", 0.832, 0.1658, 0.592], ["N", 0.1659, 0.6696, 0.5816], ["N", 0.3341, 0.0023, 0.5821], ["N", 0.1653, 0.1698, 0.5806], ["N", 0.3366, 0.5029, 0.5826], ["N", 0.4997, 0.8364, 0.5815], ["N", 0.4995, 0.3357, 0.5809], ["N", 0.6655, 0.6651, 0.5812], ["N", 0.8315, 0.9986, 0.5794], ["N", 0.6649, 0.1679, 0.5804], ["N", 0.8299, 0.5006, 0.5822], ["N", 0.9979, 0.833, 0.5802], ["N", 0.9976, 0.3373, 0.5806], ["Ga", 0.1668, 0.6671, 0.5401], ["Ga", 0.3338, 0.0, 0.5402], ["Ga", 0.1668, 0.1677, 0.5394], ["Ga", 0.3347, 0.5009, 0.5407], ["Ga", 0.4995, 0.834, 0.54], ["Ga", 0.5004, 0.3344, 0.5397], ["Ga", 0.6664, 0.6656, 0.5399], ["Ga", 0.8329, 0.9995, 0.5387], ["Ga", 0.6657, 0.1667, 0.5395], ["Ga", 0.8329, 0.5, 0.5403], ["Ga", 0.9995, 0.8326, 0.5394], ["Ga", 0.0001, 0.3346, 0.5395], ["N", 0.0, 0.5, 0.5259], ["N", 0.1667, 0.8333, 0.5259], ["N", 0.0, 0.0, 0.5259], ["N", 0.1667, 0.3333, 0.5259], ["N", 0.3333, 0.6667, 0.5259], ["N", 0.3333, 0.1667, 0.5259], ["N", 0.5, 0.5, 0.5259], ["N", 0.6667, 0.8333, 0.5259], ["N", 0.5, 0.0, 0.5259], ["N", 0.6667, 0.3333, 0.5259], ["N", 0.8333, 0.6667, 0.5259], ["N", 0.8333, 0.1667, 0.5259], ["Ga", 0.0, 0.5, 0.4844], ["Ga", 0.1667, 0.8333, 0.4844], ["Ga", 0.0, 0.0, 0.4844], ["Ga", 0.1667, 0.3333, 0.4844], ["Ga", 0.3333, 0.6667, 0.4844], ["Ga", 0.3333, 0.1667, 0.4844], ["Ga", 0.5, 0.5, 0.4844], ["Ga", 0.6667, 0.8333, 0.4844], ["Ga", 0.5, 0.0, 0.4844], ["Ga", 0.6667, 0.3333, 0.4844], ["Ga", 0.8333, 0.6667, 0.4844], ["Ga", 0.8333, 0.1667, 0.4844], ["N", 0.1667, 0.6667, 0.4709], ["N", 0.3333, 1.0, 0.4709], ["N", 0.1667, 0.1667, 0.4709], ["N", 0.3333, 0.5, 0.4709], ["N", 0.5, 0.8333, 0.4709], ["N", 0.5, 0.3333, 0.4709], ["N", 0.6667, 0.6667, 0.4709], ["N", 0.8333, 1.0, 0.4709], ["N", 0.6667, 0.1667, 0.4709], ["N", 0.8333, 0.5, 0.4709], ["N", 0.0, 0.8333, 0.4709], ["N", 1.0, 0.3333, 0.4709], ["Ga", 0.1667, 0.6667, 0.4294], ["Ga", 0.3333, 1.0, 0.4294], ["Ga", 0.1667, 0.1667, 0.4294], ["Ga", 0.3333, 0.5, 0.4294], ["Ga", 0.5, 0.8333, 0.4294], ["Ga", 0.5, 0.3333, 0.4294], ["Ga", 0.6667, 0.6667, 0.4294], ["Ga", 0.8333, 1.0, 0.4294], ["Ga", 0.6667, 0.1667, 0.4294], ["Ga", 0.8333, 0.5, 0.4294], ["Ga", 0.0, 0.8333, 0.4294], ["Ga", 1.0, 0.3333, 0.4294], ["N", 0.0, 0.5, 0.4158], ["N", 0.1667, 0.8333, 0.4158], ["N", 0.0, 0.0, 0.4158], ["N", 0.1667, 0.3333, 0.4158], ["N", 0.3333, 0.6667, 0.4158], ["N", 0.3333, 0.1667, 0.4158], ["N", 0.5, 0.5, 0.4158], ["N", 0.6667, 0.8333, 0.4158], ["N", 0.5, 0.0, 0.4158], ["N", 0.6667, 0.3333, 0.4158], ["N", 0.8333, 0.6667, 0.4158], ["N", 0.8333, 0.1667, 0.4158], ["Ga", 0.0, 0.5, 0.3744], ["Ga", 0.1667, 0.8333, 0.3744], ["Ga", 0.0, 0.0, 0.3744], ["Ga", 0.1667, 0.3333, 0.3744], ["Ga", 0.3333, 0.6667, 0.3744], ["Ga", 0.3333, 0.1667, 0.3744], ["Ga", 0.5, 0.5, 0.3744], ["Ga", 0.6667, 0.8333, 0.3744], ["Ga", 0.5, 0.0, 0.3744], ["Ga", 0.6667, 0.3333, 0.3744], ["Ga", 0.8333, 0.6667, 0.3744], ["Ga", 0.8333, 0.1667, 0.3744], ["N", 0.1667, 0.6667, 0.3608], ["N", 0.3333, 1.0, 0.3608], ["N", 0.1667, 0.1667, 0.3608], ["N", 0.3333, 0.5, 0.3608], ["N", 0.5, 0.8333, 0.3608], ["N", 0.5, 0.3333, 0.3608], ["N", 0.6667, 0.6667, 0.3608], ["N", 0.8333, 1.0, 0.3608], ["N", 0.6667, 0.1667, 0.3608], ["N", 0.8333, 0.5, 0.3608], ["N", 0.0, 0.8333, 0.3608], ["N", 1.0, 0.3333, 0.3608], ["H", 0.3333, 1.0, 0.3392], ["H", 0.1667, 0.1667, 0.3392], ["H", 0.3333, 0.5, 0.3392], ["H", 0.5, 0.8333, 0.3392], ["H", 0.6667, 0.6667, 0.3392], ["H", 0.6667, 0.1667, 0.3392], ["H", 0.8333, 0.5, 0.3392], ["H", 0.0, 0.8333, 0.3392], ["H", 1.0, 0.3333, 0.3392], ["Ga", 0.0041, 0.498, 0.0007], ["Ga", 0.1696, 0.8362, 0.9993], ["Ga", 0.9987, 0.9985, 0.9977], ["Ga", 0.164, 0.3275, 0.9997], ["Ga", 0.3335, 0.6633, 0.0009], ["Ga", 0.3367, 0.1701, 0.9972], ["Ga", 0.5022, 0.5004, 0.9973], ["Ga", 0.6716, 0.8291, 0.0014], ["Ga", 0.5, 0.9971, 0.9998], ["Ga", 0.6668, 0.3324, 0.0068], ["Ga", 0.8367, 0.6657, 0.9987], ["Ga", 0.8335, 0.1662, 0.0008], ["N", 0.1697, 0.6694, 0.0137], ["N", 0.336, 0.0029, 0.0125], ["N", 0.1678, 0.163, 0.0124], ["N", 0.3332, 0.4957, 0.0129], ["N", 0.5021, 0.8311, 0.0136], ["N", 0.5006, 0.3341, 0.0135], ["N", 0.6694, 0.6608, 0.0135], ["N", 0.8345, 0.999, 0.014], ["N", 0.6644, 0.1638, 0.014], ["N", 0.8364, 0.4987, 0.0135], ["N", 0.0018, 0.8344, 0.0128], ["N", 0.0012, 0.3323, 0.0145], ["Ga", 0.1677, 0.6679, 0.0549], ["Ga", 0.3334, 0.0008, 0.0542], ["Ga", 0.1664, 0.1656, 0.0541], ["Ga", 0.3332, 0.499, 0.0544], ["Ga", 0.5003, 0.8329, 0.055], ["Ga", 0.4977, 0.3335, 0.0552], ["Ga", 0.6668, 0.6651, 0.0546], ["Ga", 0.8342, 0.9997, 0.0549], ["Ga", 0.6663, 0.1647, 0.0558], ["Ga", 0.8354, 0.5019, 0.0555], ["Ga", 0.0004, 0.8343, 0.0542], ["Ga", 0.0008, 0.3334, 0.0552], ["N", 0.0, 0.5, 0.0686], ["N", 0.1667, 0.8333, 0.0686], ["N", 0.0, 0.0, 0.0686], ["N", 0.1667, 0.3333, 0.0686], ["N", 0.3333, 0.6667, 0.0686], ["N", 0.3333, 0.1667, 0.0686], ["N", 0.5, 0.5, 0.0686], ["N", 0.6667, 0.8333, 0.0686], ["N", 0.5, 0.0, 0.0686], ["N", 0.6667, 0.3333, 0.0686], ["N", 0.8333, 0.6667, 0.0686], ["N", 0.8333, 0.1667, 0.0686], ["Ga", 0.0, 0.5, 0.1101], ["Ga", 0.1667, 0.8333, 0.1101], ["Ga", 0.0, 0.0, 0.1101], ["Ga", 0.1667, 0.3333, 0.1101], ["Ga", 0.3333, 0.6667, 0.1101], ["Ga", 0.3333, 0.1667, 0.1101], ["Ga", 0.5, 0.5, 0.1101], ["Ga", 0.6667, 0.8333, 0.1101], ["Ga", 0.5, 0.0, 0.1101], ["Ga", 0.6667, 0.3333, 0.1101], ["Ga", 0.8333, 0.6667, 0.1101], ["Ga", 0.8333, 0.1667, 0.1101], ["N", 0.1667, 0.6667, 0.1236], ["N", 0.3333, 1.0, 0.1236], ["N", 0.1667, 0.1667, 0.1236], ["N", 0.3333, 0.5, 0.1236], ["N", 0.5, 0.8333, 0.1236], ["N", 0.5, 0.3333, 0.1236], ["N", 0.6667, 0.6667, 0.1236], ["N", 0.8333, 1.0, 0.1236], ["N", 0.6667, 0.1667, 0.1236], ["N", 0.8333, 0.5, 0.1236], ["N", 0.0, 0.8333, 0.1236], ["N", 1.0, 0.3333, 0.1236], ["Ga", 0.1667, 0.6667, 0.1651], ["Ga", 0.3333, 1.0, 0.1651], ["Ga", 0.1667, 0.1667, 0.1651], ["Ga", 0.3333, 0.5, 0.1651], ["Ga", 0.5, 0.8333, 0.1651], ["Ga", 0.5, 0.3333, 0.1651], ["Ga", 0.6667, 0.6667, 0.1651], ["Ga", 0.8333, 1.0, 0.1651], ["Ga", 0.6667, 0.1667, 0.1651], ["Ga", 0.8333, 0.5, 0.1651], ["Ga", 0.0, 0.8333, 0.1651], ["Ga", 1.0, 0.3333, 0.1651], ["N", 0.0, 0.5, 0.1787], ["N", 0.1667, 0.8333, 0.1787], ["N", 0.0, 0.0, 0.1787], ["N", 0.1667, 0.3333, 0.1787], ["N", 0.3333, 0.6667, 0.1787], ["N", 0.3333, 0.1667, 0.1787], ["N", 0.5, 0.5, 0.1787], ["N", 0.6667, 0.8333, 0.1787], ["N", 0.5, 0.0, 0.1787], ["N", 0.6667, 0.3333, 0.1787], ["N", 0.8333, 0.6667, 0.1787], ["N", 0.8333, 0.1667, 0.1787], ["Ga", 0.0, 0.5, 0.2201], ["Ga", 0.1667, 0.8333, 0.2201], ["Ga", 0.0, 0.0, 0.2201], ["Ga", 0.1667, 0.3333, 0.2201], ["Ga", 0.3333, 0.6667, 0.2201], ["Ga", 0.3333, 0.1667, 0.2201], ["Ga", 0.5, 0.5, 0.2201], ["Ga", 0.6667, 0.8333, 0.2201], ["Ga", 0.5, 0.0, 0.2201], ["Ga", 0.6667, 0.3333, 0.2201], ["Ga", 0.8333, 0.6667, 0.2201], ["Ga", 0.8333, 0.1667, 0.2201], ["N", 0.1667, 0.6667, 0.2337], ["N", 0.3333, 1.0, 0.2337], ["N", 0.1667, 0.1667, 0.2337], ["N", 0.3333, 0.5, 0.2337], ["N", 0.5, 0.8333, 0.2337], ["N", 0.5, 0.3333, 0.2337], ["N", 0.6667, 0.6667, 0.2337], ["N", 0.8333, 1.0, 0.2337], ["N", 0.6667, 0.1667, 0.2337], ["N", 0.8333, 0.5, 0.2337], ["N", 0.0, 0.8333, 0.2337], ["N", 1.0, 0.3333, 0.2337], ["H", 0.3333, 1.0, 0.2553], ["H", 0.1667, 0.1667, 0.2553], ["H", 0.3333, 0.5, 0.2553], ["H", 0.5, 0.8333, 0.2553], ["H", 0.6667, 0.6667, 0.2553], ["H", 0.6667, 0.1667, 0.2553], ["H", 0.8333, 0.5, 0.2553], ["H", 0.0, 0.8333, 0.2553], ["H", 1.0, 0.3333, 0.2553], ["Hf", 0.8684, 0.2804, 0.7588], ["Hf", 0.6955, 0.4428, 0.7176], ["Hf", 0.9514, 0.7356, 0.8633], ["O", 0.3608, 0.1905, 0.9587], ["O", 0.1033, 0.4747, 0.8518], ["Hf", 0.9966, 0.6866, 0.6612], ["Hf", 0.0922, 0.617, 0.8171], ["O", 0.3699, 0.1367, 0.7861], ["Hf", 0.6845, 0.6573, 0.6654], ["O", 0.0368, 0.9351, 0.8533], ["O", 0.9081, 0.2603, 0.6759], ["O", 0.5319, 0.2936, 0.7427], ["O", 0.7541, 0.5909, 0.749], ["O", 0.0685, 0.5884, 0.6878], ["Hf", 0.1628, 0.1126, 0.8695], ["O", 0.8663, 0.6661, 0.9605], ["O", 0.6731, 0.0038, 0.6789], ["O", 0.0036, 0.5313, 0.6349], ["O", 0.3459, 0.414, 0.7364], ["O", 0.8552, 0.4176, 0.7295], ["O", 0.1645, 0.6394, 0.9141], ["Hf", 0.6355, 0.6518, 0.7727], ["O", 0.0879, 0.9275, 0.7921], ["O", 0.7722, 0.7343, 0.8617], ["O", 0.8133, 0.1374, 0.6301], ["O", 0.6852, 0.0999, 0.745], ["O", 0.5266, 0.0847, 0.8941], ["O", 0.7098, 0.272, 0.7843], ["O", 0.2985, 0.1552, 0.902], ["O", 0.6286, 0.2772, 0.6867], ["O", 0.4786, 0.9914, 0.799], ["Hf", 0.3904, 0.5839, 0.7145], ["Hf", 0.7004, 0.1804, 0.66], ["O", 0.5522, 0.4723, 0.6906], ["Hf", 0.9531, 0.7455, 0.7701], ["O", 0.7942, 0.7014, 0.8026], ["Hf", 0.9488, 0.1465, 0.9379], ["Hf", 0.0058, 0.0508, 0.7764], ["O", 0.8794, 0.0152, 0.8098], ["Hf", 0.1415, 0.3655, 0.8129], ["O", 0.1865, 0.2488, 0.7883], ["Hf", 0.7457, 0.8348, 0.8284], ["O", 0.3283, 0.1827, 0.6328], ["O", 0.1407, 0.3499, 0.6323], ["O", 0.6425, 0.9187, 0.8502], ["Ca", 0.7362, 0.9353, 0.7257], ["O", 0.9519, 0.3027, 0.8014], ["Ca", 0.8183, 0.8023, 0.9305], ["O", 0.1383, 0.3124, 0.9606], ["O", 0.0322, 0.5192, 0.9624], ["O", 0.1813, 0.1068, 0.7424], ["Ca", 0.7256, 0.4535, 0.8099], ["O", 0.0602, 0.1108, 0.6806], ["O", 0.0827, 0.7754, 0.7373], ["Ca", 0.7151, 0.1417, 0.8221], ["Ca", 0.3997, 0.7644, 0.7771], ["Ca", 0.286, 0.6853, 0.8739], ["O", 0.8658, 0.8661, 0.757], ["Hf", 0.8792, 0.0382, 0.6606], ["O", 0.2432, 0.5648, 0.8044], ["Hf", 0.0332, 0.677, 0.9393], ["O", 0.3419, 0.6949, 0.6346], ["O", 0.2873, 0.6693, 0.7319], ["O", 0.3439, 0.6584, 0.961], ["O", 0.1758, 0.7791, 0.8473], ["O", 0.9942, 0.0056, 0.6312], ["Ca", 0.1219, 0.262, 0.7186], ["Hf", 0.5167, 0.8238, 0.9439], ["Hf", 0.0132, 0.2987, 0.8762], ["O", 0.326, 0.1344, 0.6861], ["O", 0.9633, 0.5729, 0.7821], ["Hf", 0.2824, 0.9694, 0.8113], ["O", 0.9132, 0.575, 0.839], ["Hf", 0.3705, 0.2973, 0.7653], ["O", 0.8179, 0.6019, 0.6863], ["O", 0.6625, 0.8178, 0.6327], ["O", 0.0307, 0.1374, 0.8972], ["Hf", 0.6541, 0.005, 0.8866], ["O", 0.1049, 0.8717, 0.6847], ["O", 0.4961, 0.4835, 0.9592], ["O", 0.8268, 0.1744, 0.9631], ["O", 0.9342, 0.1373, 0.7483], ["O", 0.215, 0.7838, 0.7928], ["O", 0.6598, 0.7994, 0.9629], ["O", 0.2242, 0.4577, 0.6899], ["O", 0.4808, 0.8173, 0.9032], ["Hf", 0.078, 0.5833, 0.7305], ["O", 0.14, 0.8527, 0.6336], ["Hf", 0.5328, 0.1212, 0.763], ["O", 0.9749, 0.0019, 0.9588], ["Hf", 0.5159, 0.8318, 0.6535], ["O", 0.1462, 0.2624, 0.8491], ["O", 0.635, 0.2963, 0.6339], ["Hf", 0.1806, 0.4902, 0.9367], ["O", 0.0707, 0.4144, 0.7469], ["O", 0.6334, 0.281, 0.8436], ["O", 0.0022, 0.3427, 0.9164], ["O", 0.9671, 0.739, 0.9056], ["O", 0.8046, 0.855, 0.6811], ["Ca", 0.3507, 0.0208, 0.9321], ["Hf", 0.4999, 0.2247, 0.8731], ["O", 0.5445, 0.3807, 0.9009], ["Hf", 0.0812, 0.4308, 0.6615], ["O", 0.5203, 0.6992, 0.6822], ["Hf", 0.4907, 0.3089, 0.6618], ["O", 0.3266, 0.1102, 0.8472], ["O", 0.1749, 0.842, 0.9596], ["O", 0.5522, 0.7176, 0.7428], ["O", 0.3004, 0.4485, 0.9118], ["O", 0.5246, 0.0096, 0.6361], ["O", 0.5124, 0.4601, 0.7878], ["O", 0.8368, 0.6793, 0.635], ["O", 0.4946, 0.9736, 0.9607], ["O", 0.7569, 0.983, 0.9192], ["Hf", 0.2237, 0.981, 0.7198], ["O", 0.8166, 0.1826, 0.8685], ["Hf", 0.1639, 0.0337, 0.6567], ["Hf", 0.3988, 0.3488, 0.9283], ["O", 0.5361, 0.4915, 0.6364], ["O", 0.3831, 0.9821, 0.7362], ["O", 0.5864, 0.7565, 0.8015]]}, "definitions": "The barrier for holes is the channel's valence edge less the insulator's, and that for electrons is the insulator's conduction edge less the channel's. By our own rule, the glass's valence edge passes over one filled level for every 20 anions, which in oxides usually puts it 0.2 to 0.7 eV under the highest, and with nitrogen can put it further. Its conduction edge passes over up to as many empty levels that are spread over fewer than ten atoms.", "notes_on_the_results": {"known_limit": "Against 12 measured cases on GaN and SiC, ten of this method's conduction edges were within about 0.8 eV, as often high as low. MgO's was about 3 eV too low, and that of an oxide of Al and Ti 1.5 eV too high. So a change in the barrier for electrons between insulators was no better than predicting none. "}, "run_times": ["r²SCAN and HSE06 on the channel's crystal (4 atoms): 11 s on 16 vCPUs (Intel Xeon).", "melt, quench and vibrations of the glass with PET-MAD, 6 runs (98 atoms): 2,226 to 2,984 s each on 4 vCPUs (AMD EPYC).", "r²SCAN relaxation of the glass in the DFT code, 6 runs (98 atoms): 132 to 1,008 s each on 16 vCPUs (AMD EPYC, Intel Xeon).", "levels of the glass in the DFT code, once with HSE06 and twice with dielectric-dependent PBE0, 6 runs (98 atoms): 414 to 530 s each on 16 vCPUs (AMD EPYC).", "melt and quench of the insulator on the channel with PET-MAD, 10 runs (289 atoms): 1,021 to 2,024 s each on 16 vCPUs (AMD EPYC, Intel Xeon).", "r²SCAN relaxation of the stack in the DFT code, 10 runs (379 atoms): 470 to 674 s each on 16 vCPUs (AMD EPYC, Intel Xeon)."]}